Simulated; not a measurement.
{"formula": "Sc3Zr4Ti", "space_group": "Pmm2", "property": "electric field gradients and quadrupole couplings", "method": {"name": "r²SCAN", "program": "dft", "known_error": "In our tests on 74 crystals, none a known magnet or with a U, 83 quadrupole couplings lay typically 10% from the measured ones, but small ones can be far off, and in four salts with nearly degenerate d orbitals Fe's Mössbauer splittings were mostly 1.6 to 3 times too large."}, "notes": ["The gradients are for atoms at rest. Vzz is the tensor's principal value of largest size. A coupling is the size of eQVzz/h, for the isotope's tabulated quadrupole moment Q (Stone, IAEA, INDC(NDS)-0833, 2021). A site's number counts its element's sites in the structure's order.", "The gradients are those of the magnetic state, whose order, uneven filling of the orbitals or slight distortion can give a site a gradient or an asymmetry that the structure's symmetry forbids. Where it makes a site's atoms differ, the largest is given. An NQR line leaves out the hyperfine field of that order, which would split it."], "caution": "Some of these results are doubtful; see the notes after them.", "structure": {"cell": {"a": 3.17, "b": 4.916, "c": 11.693}, "sites": [["Sc", "1a", 0, 0, 0], ["Sc", "1b", 0, 0.5, 0.1333], ["Sc", "1c", 0.5, 0, 0.5079], ["Zr", "1a", 0, 0, 0.7405], ["Zr", "1b", 0, 0.5, 0.3989], ["Zr", "1c", 0.5, 0, 0.2463], ["Zr", "1d", 0.5, 0.5, 0.879], ["Ti", "1d", 0.5, 0.5, 0.6322]], "relaxed_in": "r²SCAN", "starting_structure": "a calculated one from the Alexandria database"}, "values": {"sites": {"Sc1": {"Vzz_1e21_V_per_m2": 0.8, "asymmetry": 0.15, "Vzz_axis": "along b", "isotope": "45Sc", "quadrupole_coupling_size_MHz": 4.23, "highest_NQR_line_MHz": 0.904}, "Sc2": {"Vzz_1e21_V_per_m2": 0.47, "asymmetry": 0.68, "Vzz_axis": "along b", "isotope": "45Sc", "quadrupole_coupling_size_MHz": 2.51, "highest_NQR_line_MHz": 0.511}, "Sc3": {"Vzz_1e21_V_per_m2": -0.55, "asymmetry": 0.26, "Vzz_axis": "along b", "isotope": "45Sc", "quadrupole_coupling_size_MHz": 2.94, "highest_NQR_line_MHz": 0.625}, "Zr1": {"Vzz_1e21_V_per_m2": 8.35, "asymmetry": 0.54, "isotope": "91Zr", "quadrupole_coupling_size_MHz": 35.5, "highest_NQR_line_MHz": 10.1}, "Zr2": {"Vzz_1e21_V_per_m2": -5.79, "asymmetry": 0.11, "isotope": "91Zr", "quadrupole_coupling_size_MHz": 24.6, "highest_NQR_line_MHz": 7.37}, "Zr3": {"Vzz_1e21_V_per_m2": -5.48, "asymmetry": 0.28, "isotope": "91Zr", "quadrupole_coupling_size_MHz": 23.3, "highest_NQR_line_MHz": 6.89}, "Zr4": {"Vzz_1e21_V_per_m2": -6.56, "asymmetry": 0.67, "isotope": "91Zr", "quadrupole_coupling_size_MHz": 27.9, "highest_NQR_line_MHz": 7.79}, "Ti": {"Vzz_1e21_V_per_m2": 1.33, "asymmetry": 0.26, "isotope": "49Ti", "quadrupole_coupling_size_MHz": 7.94, "highest_NQR_line_MHz": 1.69}}}, "ground_state": {"method": "r²SCAN", "program": "dft", "energy_above_hull_meV_per_atom": 70, "magnetic_order": "antiferromagnetic", "kind_of_order_is_decided_in_this_method": false}, "notes_on_the_results": {"notes": ["At Zr1, Zr2, Zr3, Zr4 and Ti, a coarser mesh of k-points may change the gradient by up to a quarter, or by 0.04 × 10²¹ V/m² where it is small.", "The remaining notes are on the crystal's structure and ground state.", "The magnetic order is undecided, since the lowest states are too close to rank with confidence. DFT often gives a metal weak moments that the real one lacks, so this one's may not be real."]}, "run_times": {"this_property": ["r²SCAN single point with electric field gradients, 2 runs (16 atoms, spin-polarised): 1.9 min (288 k-points) and 3.6 min (504 k-points) on 16 vCPUs (AMD EPYC)."]}}